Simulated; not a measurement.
{"series": "The resistivity of foreign atoms between the sites of Nb3Al", "what_changes": "the foreign element", "about": "These values are gathered from the members' own records, and the series may have further members that aren't given here. A pair of members is compared in the methods that have both. The methods disagree on it if two put it in opposite orders, each by more than any stated margin, and it's otherwise too close to tell if one is within that margin. Signs are counted likewise. A percentage is null where the mean size is within the margin. Agreement between methods doesn't show that they're right.", "quantities": [{"quantity": "the added resistivity in the dilute limit, in µΩ·cm per at.%, as a mean over directions", "methods_and_checks": ["The cold residual resistivity of a lone relaxed defect, by plane-wave PAW DFT, with no spin–orbit coupling. This method passed its lab check on elemental metals. The main method differed from the measured residual resistivities of 67 solutes and vacancies, in 12 elemental metals, by 30% on average, where our limit for passing is 35%. The 6 vacancies were off by a factor of 1.6 on average (5 too high), and the 12 solutes in cobalt by a factor of 1.6 on average (11 too low). The worst was a magnetic solute, too low by a factor of 4.9 in r²SCAN, but within a quarter in three other functionals. The main method differed from 6 less certain values, among them Ru's only two, by a factor of 2.3 on average. We found no measurement for Rh, Ir or a compound."], "agreement": {"margin": 0.1, "all methods": {"on_each_pair's_order": {"agree": 5, "disagree": 0, "too_close_to_tell": 1}}, "PBEsol against r²SCAN": {"on_each_pair's_order": {"agree": 6, "disagree": 0}, "mean_difference": -1.9, "mean_absolute_difference_as_percent_of_the_mean_size": 3.4}, "RPBE against r²SCAN": {"on_each_pair's_order": {"agree": 6, "disagree": 0}, "mean_difference": -1.63, "mean_absolute_difference_as_percent_of_the_mean_size": 2.9}, "LAK against r²SCAN": {"on_each_pair's_order": {"agree": 5, "disagree": 0, "too_close_to_tell": 1}, "mean_difference": 3.57, "mean_absolute_difference_as_percent_of_the_mean_size": 6.4}}}]}